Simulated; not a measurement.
{"formula": "PbO", "space_group": "Pbcm", "property": "point defect", "of": {"defect": "N on O's site"}, "method": {"name": "r²SCAN+rVV10 supercell at one k-point, searched from several starting structures in PBEsol, relaxed in VASP, given its energies by single points in our DFT code, corrected for its size, and set against HSE06's band edges", "program": "VASP 6.6.1 for the supercells' structures, with our DFT code for their energies, our DFT code for the band edges and the permittivity, and pydefect 0.10.1 for the correction", "known_error": "Twenty-four acceptors' levels were 0.26 eV from measured ones on average, and mostly too deep; formation energies were 0.5 eV off for Schottky and Frenkel pairs, nearly all in halides, and a like calculation of neutral oxygen vacancies was 0.8 eV off. All those tests but the oxygen vacancies' had VASP's energies for the supercells, and not our DFT code's. The cells weren't relaxed again in our DFT code, which would usually change the energies only slightly. A capture's relaxation and emission peak are more sensitive to that."}, "notes": ["Charges from +3 to −1 were calculated, in a supercell of 64 atoms whose images lie 11.1 Å apart. There, at one mean-value k-point, away from Γ, VASP relaxed 15 defect structures with PBEsol, and then, with r²SCAN+rVV10, the best at each charge that the defect held. A relaxation stops, often at its first step in the second functional, once it is predicted to gain under 4 meV more in the first or 8 meV in the second, and that gain is counted. One that runs out of steps may have up to 50 meV left. The size correction (after Kumagai and Oba) uses a static permittivity of 9 to over 200 by axis.", "N₂ and O₂ are taken as no richer than at 1000 K and 1 bar, and all else is at 0 K.", "The remaining notes are on the crystal's structure and ground state.", "The gap in r²SCAN+rVV10 is typically 20 to 30% too narrow, by our tests.", "With spin–orbit coupling a gap in r²SCAN+rVV10 is usually too narrow, so it needn't be nearer the real one than the gap without."], "caution": "Some of these results are doubtful; see the notes after them.", "structure": {"cell": {"a": 5.93, "b": 5.509, "c": 4.706}, "sites": [["Pb", "4d", 0.2298, 0.0109, 0.25], ["O", "4d", 0.1329, 0.407, 0.25]], "relaxed_in": "r²SCAN+rVV10", "starting_structure": "a measured one from the Crystallography Open Database"}, "values": {"host_band_gap_eV": 2.96, "stable_charges": null, "transition_levels": [{"charges": "+3/+1", "above_valence_band_eV": null, "below_conduction_band_eV": null}, {"charges": "+1/0", "above_valence_band_eV": null, "below_conduction_band_eV": null}, {"charges": "0/-1", "above_valence_band_eV": null, "below_conduction_band_eV": null}], "formation_energy_with_fermi_level_at_valence_band_top_eV": {"+3": null, "+2": null, "+1": null, "0": 3.23, "-1": 4.36}, "formation_energy_with_fermi_level_in_mid_gap_eV": null, "growth_for_these_energies": {"favours_the_defect": "most", "chemical_potentials_from_elements_at_0_K_eV": {"N": -1.03, "O": -2.53}, "in_equilibrium_with": ["N₂ gas at 1000 K and 1 bar", "elemental Pb"]}, "unpaired_electrons": {"+3": null, "+1": 0, "0": 1, "-1": 0}, "capture_of_a_carrier": {"charge_before": 0, "captures": "electron", "zero_phonon_line_eV": 1.83, "relaxation_energy_eV": 0.43, "mean_phonon_energy_meV": 35, "huang_rhys_factor": null, "classical_barrier_to_nonradiative_capture_eV": null, "emission_peak_if_radiative_eV": 1.4, "emission_width_at_300_K_eV": 0.38}}, "ground_state": {"method": "r²SCAN+rVV10", "program": "our DFT code", "energy_above_hull_meV_per_atom": 0, "magnetic_order": "none"}, "notes_on_the_results": {"notes": ["Aligned by the mean electrostatic potential, HSE06's valence-band top lies 0.39 eV below r²SCAN+rVV10's, and its conduction-band bottom 0.15 eV above r²SCAN+rVV10's, whose gap is 2.42 eV with the supercell's settings. These values leave out spin–orbit coupling, which narrows the ground state's gap by 0.12 eV. Unless it is said below, a deep level stays put while those edges move, so its depth changes by that edge's shift.", "The formation energies and levels are from single points in our DFT code with r²SCAN+rVV10, at the same k-point, on the structures that VASP relaxed: the perfect cell's and the defect's at charges of +3, +2, +1, 0 and −1. The elements' energies are our DFT code's too, as the chemical potentials are. The structures, the spins, the orbitals that decide which states count and the relaxation that follows a capture are VASP's. So are r²SCAN's own gap and band edges above.", "At a charge of −1, it has 4 Pb at 2.25 to 2.37 Å, where O had 4 Pb at 2.23 to 2.46 Å. At a charge of 0, with one unpaired electron and 61% of the atoms' spin on one N, it has 4 Pb at 2.26 to 2.42 Å, where O had 4 Pb at 2.23 to 2.46 Å. At a charge of +3, with two unpaired electrons and 83% of the atoms' spin on one N and one O, it has 1 O at 1.25 Å and 1 Pb at 2.56 Å, where O had 4 Pb at 2.23 to 2.46 Å (of which 3 Pb are now 2.51 to 3.76 Å away), and lies 1.3 Å off the site, and 2 Pb atoms have moved 0.7 Å away from the defect's site.", "At a charge of +1 it or the atoms near it can rearrange, but the best such structure that was found misses being stable by 0.10 eV where it comes nearest: it has 1 O at 1.52 Å and 3 Pb at 2.24 to 2.35 Å, where O had 4 Pb at 2.23 to 2.46 Å (of which 1 Pb is now 3.33 Å away), and lies 0.8 Å off the site.", "At a charge of 0 the defect can capture an electron from the conduction-band bottom, which frees 1.83 eV. The atoms then move, by 2.7 amu^½ Å in mass-weighted distance, and give 0.43 eV to phonons, so the emission peaks at 1.40 eV. Of that relaxation, 0.22 eV is the correction for the cell's size, mostly for the ions' polarisation beyond it. The motion and its forces are only those within the cell. By the forces that set off that motion, the phonons' mean energy is 35 meV. That makes the band 0.29 eV wide at half its height in the cold, and 0.38 eV at 300 K. The classical barrier to capture and the Huang–Rhys factor are too sensitive to the small forces that were left on the initial structure to be given. Any error in HSE06's gap passes into these energies. Stiff modes rule the phonons' mean energy, so a Huang–Rhys factor made from it would be a lower bound. In our tests in GaN, this method's emission peaks were 0.15 to 0.9 eV too low.", "The closed shell at a charge of +1 came out unstable beside a stable open one, from whose structure it wasn't started. So a lower form or spin of it may have been missed, and its energy and levels aren't settled. That charge may be the lowest in mid-gap, so the energy there isn't settled.", "These numbers aren't settled, and are only for information. With the Fermi level at the valence-band top, the formation energy came out at 2.27 eV at a charge of +1.", "No charge more positive than +3 was calculated, though it may reach one, so a level may be missing, and the formation energy too high. Each charge's spin was chosen in PBEsol, at a k-point that splits degenerate levels, so a higher one may be the true one. Only the nearest neighbours are listed, so longer bonds may be left out. In such a compound of Pb, HSE06's gap may be too wide as well as too narrow, and the levels' depths err with it. The edges' error also passes into the formation energies of charged states, and of those with a shallow or localised carrier.", "With two or more holes, this defect may have a lower structure than the search found, since the atoms around it can then bond or move in more ways than were tried. So the values that this is likeliest to change aren't given, and the others are for the structures that were found."]}, "run_times": {"this_property": ["Our DFT code, r²SCAN single point, 2 runs (8 atoms): 4 s (240 k-points) and 5 s (72 k-points) on 4 vCPUs (AMD EPYC 9R45).", "Our DFT code, r²SCAN single point with band energies, 5 runs (8 atoms): from 4 s (72 k-points, bands at 15 k-points) to 12 s (72 k-points, bands at 49 k-points) on 4 vCPUs, summing to 36 s.", "Our DFT code, HSE06 single point with band energies (8 atoms, 64 k-points, bands at 5 k-points): 53 s on 16 vCPUs (AMD EPYC).", "Our DFT code, r²SCAN DFPT Γ-point phonons, permittivity and Born charges with their ground state (8 atoms, 96 k-points, further k-points of its own for the field's response): 20 s on 16 vCPUs (AMD EPYC).", "Our DFT code, r²SCAN DFPT Γ-point phonons with their ground state (8 atoms, 384 k-points): 33 s on 16 vCPUs (AMD EPYC).", "pydefect, finite-size charge corrections, 18 runs: 2 to 4 s each on 4 vCPUs (AMD EPYC), summing to 59 s.", "Our DFT code, r²SCAN+rVV10 single point, 6 runs (64 atoms, 1 k-point): from 30 s (charged cell) to 56 s (spin-polarised, charged cell) on 4 vCPUs (Intel Xeon), summing to 4.1 min.", "Our DFT code, r²SCAN+rVV10 single point with band energies (8 atoms, 108 k-points, bands at 4 k-points): 7 s on 4 vCPUs (Intel Xeon).", "Its runs, timed or not, include those on the perfect crystal, and any on an element, but not those behind its hull of competing phases."]}}